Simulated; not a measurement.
{"formula": "BaHfN2", "space_group": "P4/nmm", "property": "Bader charges", "method": {"name": "r²SCAN, with Bader's analysis of the density", "program": "our DFT code", "known_error": "In our tests on over 100 crystals, our DFT code's and VASP's mean charges of an element differed by 0.01 e in the median, and by about 0.3 e at most, in perchlorates, where our DFT code's match a calculation with all the electrons."}, "notes": ["A Bader charge is not an oxidation state: in a salt it's usually smaller, and in an alloy it also counts how the atoms share the space.", "Our own script averages the atoms' charges, and gives any maximum of the density on a bond between two like atoms of a non-metal or metalloid to those atoms.", "The values leave out spin–orbit coupling.", "The remaining notes are on the crystal's structure and ground state.", "The gap in r²SCAN is typically 20 to 30% too narrow, by our tests."], "structure": {"origin_choice": 2, "cell": {"a": 4.132, "c": 8.394}, "sites": [["Ba", "2c", 0.25, 0.25, 0.3486], ["Hf", "2c", 0.25, 0.25, 0.9145], ["N", "2a", 0.75, 0.25, 0], ["N", "2c", 0.25, 0.25, 0.679]], "relaxed_in": "r²SCAN", "starting_structure": "a calculated one from the Materials Project"}, "values": {"mean_charges_e": {"Ba": 1.39, "Hf": 2.26, "N": -1.83}, "mean_basin_volumes_Å3": {"Ba": 25.5, "Hf": 11.7, "N": 17.2}}, "ground_state": {"method": "r²SCAN", "program": "our DFT code", "energy_above_hull_meV_per_atom": 0, "magnetic_order": "none"}, "run_times": {"this_property": ["Our DFT code, r²SCAN single point with Bader charges (8 atoms, 294 k-points): 5 s on 4 vCPUs (AMD EPYC)."]}}